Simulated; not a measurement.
{"series": "Binding of C₅H₇O₂⁻, to give M(III) with 1 × acetylacetonate, at a net charge of +2", "what_changes": "the element M", "about": "These values are gathered from the members' own records, and the series may have further members that aren't given here. A pair of members is compared in the methods that have both. The methods disagree on it if two put it in opposite orders, each by more than any stated margin, and it's otherwise too close to tell if one is within that margin. Signs are counted likewise. A percentage is null where the mean size is within the margin. Agreement between methods doesn't show that they're right.", "quantities": [{"quantity": "log₁₀ K of binding, with 12 outer waters", "methods_and_checks": ["Single points in def2-TZVPD and SMD water, with any CCSD(T) in a local approximation (DLPNO) and near its basis limit, on B3LYP-D4's structures and vibrations of the lowest forms that a learned potential proposed, at 25 °C. Any CCSD(T) has ωB97M-V's outer waters. All methods share their arrangements, which scatter by about 6 kJ/mol a solute, so small differences between members may be chance. Against 553 binding constants that were measured, or follow from measured constants, ωB97M-V's values with 12 outer waters were 2.5 powers of ten off on average (50% of their mean size), with a mean error of +1.8. The other methods' average misses were: PBE0-D3(BJ) 3.3, r²SCAN-D4 2.9, CCSD(T) 2.5 (on 131). Between like-charged cases that differ only in the ion or the ligand, the 2741 changes were off by 67% of their measured mean size, and 92% of the 1754 of a power of ten or more had the right sign. Within one oxidation state, the 2708 changes were off by 67% of their measured mean size, and 92% of the 1736 of a power of ten or more had the right sign. The check of ωB97M-V, whose marks were 2 powers of ten, 50% and 85%, was missed."], "members": [{"member": "Al", "note": "[Al(H₂O)₆]³⁺ + C₅H₇O₂⁻ ⇌ [Al(C₅H₇O₂)(H₂O)₄]²⁺ + 2 H₂O.", "ωB97M-V": 14.0, "PBE0-D3(BJ)": 15.1, "r²SCAN-D4": 14.0, "CCSD(T)": 13.4}, {"member": "Sc", "note": "[Sc(H₂O)₇]³⁺ + C₅H₇O₂⁻ ⇌ [Sc(C₅H₇O₂)(H₂O)₅]²⁺ + 2 H₂O.", "ωB97M-V": 10.6, "PBE0-D3(BJ)": 11.3, "r²SCAN-D4": 10.7}, {"member": "Ti", "note": "[Ti(H₂O)₆]³⁺ + C₅H₇O₂⁻ ⇌ [Ti(C₅H₇O₂)(H₂O)₄]²⁺ + 2 H₂O.", "ωB97M-V": 14.3, "PBE0-D3(BJ)": 15.8, "r²SCAN-D4": 17.0}, {"member": "V", "note": "[V(H₂O)₆]³⁺ + C₅H₇O₂⁻ ⇌ [V(C₅H₇O₂)(H₂O)₄]²⁺ + 2 H₂O.", "ωB97M-V": 12.6, "PBE0-D3(BJ)": 14.5, "r²SCAN-D4": 14.6}, {"member": "Cr", "note": "[Cr(H₂O)₆]³⁺ + C₅H₇O₂⁻ ⇌ [Cr(C₅H₇O₂)(H₂O)₄]²⁺ + 2 H₂O.", "ωB97M-V": 14.3, "PBE0-D3(BJ)": 15.4, "r²SCAN-D4": 15.1}, {"member": "Mn", "note": "[Mn(H₂O)₆]³⁺ + C₅H₇O₂⁻ ⇌ [Mn(C₅H₇O₂)(H₂O)₄]²⁺ + 2 H₂O.", "ωB97M-V": 17.0, "PBE0-D3(BJ)": 18.3, "r²SCAN-D4": 17.9}, {"member": "Fe", "note": "[Fe(H₂O)₆]³⁺ + C₅H₇O₂⁻ ⇌ [Fe(C₅H₇O₂)(H₂O)₄]²⁺ + 2 H₂O.", "ωB97M-V": 13.9, "PBE0-D3(BJ)": 15.2, "r²SCAN-D4": 15.2}, {"member": "Co", "note": "[Co(H₂O)₆]³⁺ + C₅H₇O₂⁻ ⇌ [Co(C₅H₇O₂)(H₂O)₄]²⁺ + 2 H₂O.", "ωB97M-V": 18.3, "PBE0-D3(BJ)": 19.7, "r²SCAN-D4": 20.3, "CCSD(T)": 20.8}, {"member": "Ga", "note": "[Ga(H₂O)₆]³⁺ + C₅H₇O₂⁻ ⇌ [Ga(C₅H₇O₂)(H₂O)₄]²⁺ + 2 H₂O.", "ωB97M-V": 11.8, "PBE0-D3(BJ)": 12.7, "r²SCAN-D4": 11.8, "CCSD(T)": 12.7}, {"member": "Y", "note": "[Y(H₂O)₈]³⁺ + C₅H₇O₂⁻ ⇌ [Y(C₅H₇O₂)(H₂O)₆]²⁺ + 2 H₂O.", "ωB97M-V": 8.0, "PBE0-D3(BJ)": 9.3, "r²SCAN-D4": 8.4}, {"member": "Mo", "note": "[Mo(H₂O)₆]³⁺ + C₅H₇O₂⁻ ⇌ [Mo(C₅H₇O₂)(H₂O)₄]²⁺ + 2 H₂O.", "ωB97M-V": 15.1, "PBE0-D3(BJ)": 17.2, "r²SCAN-D4": 16.5}, {"member": "Ru", "note": "[Ru(H₂O)₆]³⁺ + C₅H₇O₂⁻ ⇌ [Ru(C₅H₇O₂)(H₂O)₄]²⁺ + 2 H₂O.", "ωB97M-V": 16.4, "PBE0-D3(BJ)": 18.0, "r²SCAN-D4": 18.7}, {"member": "Rh", "note": "[Rh(H₂O)₆]³⁺ + C₅H₇O₂⁻ ⇌ [Rh(C₅H₇O₂)(H₂O)₄]²⁺ + 2 H₂O.", "ωB97M-V": 17.2, "PBE0-D3(BJ)": 19.0, "r²SCAN-D4": 19.2, "CCSD(T)": 20.2}, {"member": "In", "note": "[In(H₂O)₆]³⁺ + C₅H₇O₂⁻ ⇌ [In(C₅H₇O₂)(H₂O)₄]²⁺ + 2 H₂O. Its record lists a doubt.", "ωB97M-V": 11.4, "PBE0-D3(BJ)": 12.5, "r²SCAN-D4": 11.5, "CCSD(T)": 12.4}, {"member": "La", "note": "[La(H₂O)₉]³⁺ + C₅H₇O₂⁻ ⇌ [La(C₅H₇O₂)(H₂O)₇]²⁺ + 2 H₂O.", "ωB97M-V": 7.8, "PBE0-D3(BJ)": 9.3, "r²SCAN-D4": 8.5}, {"member": "Ce", "note": "[Ce(H₂O)₈]³⁺ + C₅H₇O₂⁻ ⇌ [Ce(C₅H₇O₂)(H₂O)₆]²⁺ + 2 H₂O.", "ωB97M-V": 7.3, "PBE0-D3(BJ)": 8.1, "r²SCAN-D4": 8.5}, {"member": "Ir", "note": "[Ir(H₂O)₆]³⁺ + C₅H₇O₂⁻ ⇌ [Ir(C₅H₇O₂)(H₂O)₄]²⁺ + 2 H₂O.", "ωB97M-V": 14.5, "PBE0-D3(BJ)": 16.5, "r²SCAN-D4": 16.8, "CCSD(T)": 16.8}, {"member": "Au", "note": "[Au(H₂O)₄]³⁺ + C₅H₇O₂⁻ ⇌ [Au(C₅H₇O₂)(H₂O)₃]²⁺ + H₂O. Its record lists a doubt.", "ωB97M-V": 24.1, "PBE0-D3(BJ)": 22.6, "r²SCAN-D4": 19.7, "CCSD(T)": 27.8}, {"member": "Bi", "note": "[Bi(H₂O)₈]³⁺ + C₅H₇O₂⁻ ⇌ [Bi(C₅H₇O₂)(H₂O)₆]²⁺ + 2 H₂O.", "ωB97M-V": 10.2, "PBE0-D3(BJ)": 10.7, "r²SCAN-D4": 9.7}], "agreement": {"margin": 0.5, "all methods": {"on_each_member's_sign": {"agree": 19, "disagree": 0}, "on_each_pair's_order": {"agree": 148, "disagree": 3, "too_close_to_tell": 20}}, "PBE0-D3(BJ) against ωB97M-V": {"on_each_member's_sign": {"agree": 19, "disagree": 0}, "on_each_pair's_order": {"agree": 156, "disagree": 0, "too_close_to_tell": 15}, "mean_difference": 1.18, "mean_absolute_difference_as_percent_of_the_mean_size": 9.8, "mean_absolute_difference_in_changes_between_members_as_percent_of_their_mean_size": 16.6}, "r²SCAN-D4 against ωB97M-V": {"on_each_member's_sign": {"agree": 19, "disagree": 0}, "on_each_pair's_order": {"agree": 148, "disagree": 3, "too_close_to_tell": 20}, "mean_difference": 0.805, "mean_absolute_difference_as_percent_of_the_mean_size": 9.7, "mean_absolute_difference_in_changes_between_members_as_percent_of_their_mean_size": 34.4}, "CCSD(T) against ωB97M-V": {"on_each_member's_sign": {"agree": 7, "disagree": 0}, "on_each_pair's_order": {"agree": 19, "disagree": 0, "too_close_to_tell": 2}, "mean_difference": 1.83, "mean_absolute_difference_as_percent_of_the_mean_size": 12.6, "mean_absolute_difference_in_changes_between_members_as_percent_of_their_mean_size": 34.3}}}, {"quantity": "log₁₀ K of binding, with no outer waters", "methods_and_checks": ["Single points in def2-TZVPD and SMD water, with any CCSD(T) in a local approximation (DLPNO) and near its basis limit, on B3LYP-D4's structures and vibrations of the lowest forms that a learned potential proposed, at 25 °C. Each species' form was chosen by ωB97M-V, allowing for outer waters, and so needn't be its lowest without them, or in another method. Against 553 binding constants that were measured, or follow from measured constants, ωB97M-V's values with no outer waters were 9.3 powers of ten off on average (185% of their mean size), with a mean error of +9.3. The other methods' average misses were: PBE0-D3(BJ) 10.0, r²SCAN-D4 10.1, LC-ωPBE-D3(BJ) 10.4, CCSD(T) 9.1 (on 188). Between like-charged cases that differ only in the ion or the ligand, the 2741 changes were off by 121% of their measured mean size, and 93% of the 1754 of a power of ten or more had the right sign. Within one oxidation state, the 2708 changes were off by 120% of their measured mean size, and 93% of the 1736 of a power of ten or more had the right sign. The check of ωB97M-V, whose marks were 2 powers of ten, 50% and 85%, was missed."], "members": [{"member": "Al", "note": "[Al(H₂O)₆]³⁺ + C₅H₇O₂⁻ ⇌ [Al(C₅H₇O₂)(H₂O)₄]²⁺ + 2 H₂O.", "ωB97M-V": 24.6, "PBE0-D3(BJ)": 24.5, "r²SCAN-D4": 23.8, "LC-ωPBE-D3(BJ)": 25.1, "CCSD(T)": 24.0}, {"member": "Sc", "note": "[Sc(H₂O)₇]³⁺ + C₅H₇O₂⁻ ⇌ [Sc(C₅H₇O₂)(H₂O)₅]²⁺ + 2 H₂O.", "ωB97M-V": 21.3, "PBE0-D3(BJ)": 21.7, "r²SCAN-D4": 21.6, "LC-ωPBE-D3(BJ)": 21.9}, {"member": "Ti", "note": "[Ti(H₂O)₆]³⁺ + C₅H₇O₂⁻ ⇌ [Ti(C₅H₇O₂)(H₂O)₄]²⁺ + 2 H₂O.", "ωB97M-V": 25.3, "PBE0-D3(BJ)": 26.5, "r²SCAN-D4": 28.2, "LC-ωPBE-D3(BJ)": 25.8}, {"member": "V", "note": "[V(H₂O)₆]³⁺ + C₅H₇O₂⁻ ⇌ [V(C₅H₇O₂)(H₂O)₄]²⁺ + 2 H₂O.", "ωB97M-V": 26.3, "PBE0-D3(BJ)": 27.2, "r²SCAN-D4": 28.1, "LC-ωPBE-D3(BJ)": 27.0}, {"member": "Cr", "note": "[Cr(H₂O)₆]³⁺ + C₅H₇O₂⁻ ⇌ [Cr(C₅H₇O₂)(H₂O)₄]²⁺ + 2 H₂O.", "ωB97M-V": 27.1, "PBE0-D3(BJ)": 27.9, "r²SCAN-D4": 28.4, "LC-ωPBE-D3(BJ)": 28.1}, {"member": "Mn", "note": "[Mn(H₂O)₆]³⁺ + C₅H₇O₂⁻ ⇌ [Mn(C₅H₇O₂)(H₂O)₄]²⁺ + 2 H₂O.", "ωB97M-V": 33.0, "PBE0-D3(BJ)": 34.1, "r²SCAN-D4": 35.1, "LC-ωPBE-D3(BJ)": 34.0}, {"member": "Fe", "note": "[Fe(H₂O)₆]³⁺ + C₅H₇O₂⁻ ⇌ [Fe(C₅H₇O₂)(H₂O)₄]²⁺ + 2 H₂O.", "ωB97M-V": 26.8, "PBE0-D3(BJ)": 27.7, "r²SCAN-D4": 28.8, "LC-ωPBE-D3(BJ)": 27.8}, {"member": "Co", "note": "[Co(H₂O)₆]³⁺ + C₅H₇O₂⁻ ⇌ [Co(C₅H₇O₂)(H₂O)₄]²⁺ + 2 H₂O.", "ωB97M-V": 31.1, "PBE0-D3(BJ)": 32.2, "r²SCAN-D4": 33.6, "LC-ωPBE-D3(BJ)": 32.5, "CCSD(T)": 33.7}, {"member": "Ga", "note": "[Ga(H₂O)₆]³⁺ + C₅H₇O₂⁻ ⇌ [Ga(C₅H₇O₂)(H₂O)₄]²⁺ + 2 H₂O.", "ωB97M-V": 24.5, "PBE0-D3(BJ)": 24.5, "r²SCAN-D4": 24.1, "LC-ωPBE-D3(BJ)": 25.1, "CCSD(T)": 25.4}, {"member": "Y", "note": "[Y(H₂O)₈]³⁺ + C₅H₇O₂⁻ ⇌ [Y(C₅H₇O₂)(H₂O)₆]²⁺ + 2 H₂O.", "ωB97M-V": 15.2, "PBE0-D3(BJ)": 15.2, "r²SCAN-D4": 14.9, "LC-ωPBE-D3(BJ)": 15.5}, {"member": "Mo", "note": "[Mo(H₂O)₆]³⁺ + C₅H₇O₂⁻ ⇌ [Mo(C₅H₇O₂)(H₂O)₄]²⁺ + 2 H₂O.", "ωB97M-V": 24.6, "PBE0-D3(BJ)": 25.9, "r²SCAN-D4": 26.1, "LC-ωPBE-D3(BJ)": 25.2}, {"member": "Ru", "note": "[Ru(H₂O)₆]³⁺ + C₅H₇O₂⁻ ⇌ [Ru(C₅H₇O₂)(H₂O)₄]²⁺ + 2 H₂O.", "ωB97M-V": 29.1, "PBE0-D3(BJ)": 30.6, "r²SCAN-D4": 32.0, "LC-ωPBE-D3(BJ)": 29.4}, {"member": "Rh", "note": "[Rh(H₂O)₆]³⁺ + C₅H₇O₂⁻ ⇌ [Rh(C₅H₇O₂)(H₂O)₄]²⁺ + 2 H₂O.", "ωB97M-V": 29.4, "PBE0-D3(BJ)": 30.8, "r²SCAN-D4": 32.0, "LC-ωPBE-D3(BJ)": 30.2, "CCSD(T)": 32.3}, {"member": "In", "note": "[In(H₂O)₆]³⁺ + C₅H₇O₂⁻ ⇌ [In(C₅H₇O₂)(H₂O)₄]²⁺ + 2 H₂O. Its record lists a doubt.", "ωB97M-V": 20.3, "PBE0-D3(BJ)": 20.4, "r²SCAN-D4": 20.2, "LC-ωPBE-D3(BJ)": 20.9, "CCSD(T)": 21.4}, {"member": "La", "note": "[La(H₂O)₉]³⁺ + C₅H₇O₂⁻ ⇌ [La(C₅H₇O₂)(H₂O)₇]²⁺ + 2 H₂O.", "ωB97M-V": 11.9, "PBE0-D3(BJ)": 12.0, "r²SCAN-D4": 11.5, "LC-ωPBE-D3(BJ)": 12.2}, {"member": "Ce", "note": "[Ce(H₂O)₈]³⁺ + C₅H₇O₂⁻ ⇌ [Ce(C₅H₇O₂)(H₂O)₇]²⁺ + H₂O.", "ωB97M-V": 14.3, "PBE0-D3(BJ)": 13.6, "r²SCAN-D4": 14.9, "LC-ωPBE-D3(BJ)": 13.6}, {"member": "Ir", "note": "[Ir(H₂O)₆]³⁺ + C₅H₇O₂⁻ ⇌ [Ir(C₅H₇O₂)(H₂O)₄]²⁺ + 2 H₂O.", "ωB97M-V": 28.7, "PBE0-D3(BJ)": 30.2, "r²SCAN-D4": 31.2, "LC-ωPBE-D3(BJ)": 29.5, "CCSD(T)": 30.9}, {"member": "Au", "note": "[Au(H₂O)₄]³⁺ + C₅H₇O₂⁻ ⇌ [Au(C₅H₇O₂)(H₂O)₃]²⁺ + H₂O. Its record lists a doubt.", "ωB97M-V": 48.1, "PBE0-D3(BJ)": 48.7, "r²SCAN-D4": 46.9, "LC-ωPBE-D3(BJ)": 49.0, "CCSD(T)": 51.7}, {"member": "Bi", "note": "[Bi(H₂O)₈]³⁺ + C₅H₇O₂⁻ ⇌ [Bi(C₅H₇O₂)(H₂O)₆]²⁺ + 2 H₂O.", "ωB97M-V": 18.5, "PBE0-D3(BJ)": 18.5, "r²SCAN-D4": 17.9, "LC-ωPBE-D3(BJ)": 19.1}], "agreement": {"margin": 0.5, "all methods": {"on_each_member's_sign": {"agree": 19, "disagree": 0}, "on_each_pair's_order": {"agree": 160, "disagree": 0, "too_close_to_tell": 11}}, "PBE0-D3(BJ) against ωB97M-V": {"on_each_member's_sign": {"agree": 19, "disagree": 0}, "on_each_pair's_order": {"agree": 164, "disagree": 0, "too_close_to_tell": 7}, "mean_difference": 0.637, "mean_absolute_difference_as_percent_of_the_mean_size": 2.9, "mean_absolute_difference_in_changes_between_members_as_percent_of_their_mean_size": 8.7}, "r²SCAN-D4 against ωB97M-V": {"on_each_member's_sign": {"agree": 19, "disagree": 0}, "on_each_pair's_order": {"agree": 160, "disagree": 0, "too_close_to_tell": 11}, "mean_difference": 1.01, "mean_absolute_difference_as_percent_of_the_mean_size": 5.6, "mean_absolute_difference_in_changes_between_members_as_percent_of_their_mean_size": 19.0}, "LC-ωPBE-D3(BJ) against ωB97M-V": {"on_each_member's_sign": {"agree": 19, "disagree": 0}, "on_each_pair's_order": {"agree": 164, "disagree": 0, "too_close_to_tell": 7}, "mean_difference": 0.621, "mean_absolute_difference_as_percent_of_the_mean_size": 2.7, "mean_absolute_difference_in_changes_between_members_as_percent_of_their_mean_size": 5.1}, "CCSD(T) against ωB97M-V": {"on_each_member's_sign": {"agree": 7, "disagree": 0}, "on_each_pair's_order": {"agree": 20, "disagree": 0, "too_close_to_tell": 1}, "mean_difference": 1.81, "mean_absolute_difference_as_percent_of_the_mean_size": 6.7, "mean_absolute_difference_in_changes_between_members_as_percent_of_their_mean_size": 17.9}}}, {"quantity": "the product's shortest bond from the centre to that ligand, in Å", "methods_and_checks": ["B3LYP-D4 in C-PCM water, with no outer waters. Each species' form was chosen by ωB97M-V, allowing for outer waters, and so needn't be its lowest without them, or in another method."], "members": [{"member": "Al", "note": "In [Al(C₅H₇O₂)(H₂O)₄]²⁺.", "B3LYP-D4": 1.836}, {"member": "Sc", "note": "In [Sc(C₅H₇O₂)(H₂O)₅]²⁺.", "B3LYP-D4": 2.072}, {"member": "Ti", "note": "In [Ti(C₅H₇O₂)(H₂O)₄]²⁺.", "B3LYP-D4": 1.941}, {"member": "V", "note": "In [V(C₅H₇O₂)(H₂O)₄]²⁺.", "B3LYP-D4": 1.926}, {"member": "Cr", "note": "In [Cr(C₅H₇O₂)(H₂O)₄]²⁺.", "B3LYP-D4": 1.905}, {"member": "Mn", "note": "In [Mn(C₅H₇O₂)(H₂O)₄]²⁺.", "B3LYP-D4": 1.875}, {"member": "Fe", "note": "In [Fe(C₅H₇O₂)(H₂O)₄]²⁺.", "B3LYP-D4": 1.928}, {"member": "Co", "note": "In [Co(C₅H₇O₂)(H₂O)₄]²⁺.", "B3LYP-D4": 1.849}, {"member": "Ga", "note": "In [Ga(C₅H₇O₂)(H₂O)₄]²⁺.", "B3LYP-D4": 1.92}, {"member": "Y", "note": "In [Y(C₅H₇O₂)(H₂O)₆]²⁺.", "B3LYP-D4": 2.262}, {"member": "Mo", "note": "In [Mo(C₅H₇O₂)(H₂O)₄]²⁺.", "B3LYP-D4": 2.034}, {"member": "Ru", "note": "In [Ru(C₅H₇O₂)(H₂O)₄]²⁺.", "B3LYP-D4": 1.971}, {"member": "Rh", "note": "In [Rh(C₅H₇O₂)(H₂O)₄]²⁺.", "B3LYP-D4": 1.97}, {"member": "In", "note": "In [In(C₅H₇O₂)(H₂O)₄]²⁺.", "B3LYP-D4": 2.118}, {"member": "La", "note": "In [La(C₅H₇O₂)(H₂O)₇]²⁺.", "B3LYP-D4": 2.485}, {"member": "Ce", "note": "In [Ce(C₅H₇O₂)(H₂O)₇]²⁺.", "B3LYP-D4": 2.409}, {"member": "Ir", "note": "In [Ir(C₅H₇O₂)(H₂O)₄]²⁺.", "B3LYP-D4": 1.991}, {"member": "Au", "note": "In [Au(C₅H₇O₂)(H₂O)₃]²⁺.", "B3LYP-D4": 2.083}, {"member": "Bi", "note": "In [Bi(C₅H₇O₂)(H₂O)₆]²⁺.", "B3LYP-D4": 2.29}]}]}